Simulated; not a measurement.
{"formula": "CoP", "space_group": "Pnma", "property": "the elastic constants, and the bulk, shear and Young's moduli", "method": {"name": "small strains, starting from the crystal as relaxed in PBEsol", "program": "our DFT code", "run_in": "PBEsol", "as_run": ["Our DFT code strained the relaxed crystal, in PBEsol."], "in_general": "The cell is strained slightly along each independent direction, its atoms are relaxed, and the elastic constants are read from the stresses, in the ground state's own method and magnetic order. The moduli are Hill's means for a dense polycrystal at 0 K. They say how a perfect crystal gives at first, and nothing of when it yields or breaks. Our DFT code, VASP or ABINIT gives the forces and stresses, and our own scripts fit the constants to them. Outside our DFT code they also relax the atoms, and they correct VASP's stress for its cutoff."}, "notes": ["Our DFT code strained the relaxed crystal, in PBEsol."], "values": {"bulk_modulus_in_GPa": 222, "shear_modulus_in_GPa": 121, "Young's_modulus_in_GPa": 307}, "structure": {"cell": {"a": 5.003, "b": 3.231, "c": 5.471}, "sites": [["Co", "4c", 0.0016, 0.25, 0.1955], ["P", "4c", 0.1901, 0.25, 0.5827]], "relaxed_in": "PBEsol", "starting_structure": "a measured one from the Crystallography Open Database"}, "notes_on_the_results": {"notes": ["Elastic constants in GPa (atoms relaxed under strains of about 2%, x along a and y in the plane of a and b): C₁₁ = 392, C₁₂ = 162, C₁₃ = 133, C₂₂ = 332, C₂₃ = 162, C₃₃ = 357, C₄₄ = 127, C₅₅ = 149, C₆₆ = 132.", "A polycrystal, by Hill's mean: bulk modulus 222 GPa, shear modulus 121 GPa, Young's modulus 307 GPa, Poisson's ratio 0.27."]}, "run_times": {"this_calculation": ["Our DFT code, PBEsol relaxation in a fixed cell for the elastic constants, 6 runs (8 atoms, 3,822 k-points): from 48 s to 2.0 min (both of those: 5 steps) on 16 vCPUs, summing to 7.4 min."]}}